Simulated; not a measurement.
{"formula": "YbOBr", "space_group": "P4/nmm", "property": "magnetic ground state among collinear orders", "method": {"name": "r²SCAN+rVV10", "program": "dft", "known_error": "On compounds of Ce, Yb and the actinides in our tests, it told rightly whether a magnet has a net moment or is an antiferromagnet in 29 of 41, and gave moments to 30 of 43 that have no magnetic order."}, "notes": ["The moments are spins alone, and a site's is that within a sphere whose radius is about 0.4 of its atom's shortest bond.", "The values with spin–orbit coupling rest on a further run, with no atom moved and the spins started along c. All the others leave it out.", "r²SCAN binds trivalent Yb too weakly, by about 0.6 eV for each Yb atom beyond its usual error, and divalent YbCl₂ by 0.4, in our tests against measurement. It also puts Yb's filled 4f levels too high, which narrows the gap of a compound of divalent Yb or closes it.", "The ground state's two gaps alone don't show whether spin–orbit coupling has inverted the bands.", "Beside the open 4f shell of trivalent Ce, Eu or Yb, the gap in r²SCAN+rVV10 usually opens at the 4f levels, and was 4 to 8 times too narrow in our tests on five oxides."], "caution": "Some of these results are doubtful; see the notes after them.", "structure": {"origin_choice": 2, "cell": {"a": 3.746, "c": 8.318}, "sites": [["Yb", "2c", 0.25, 0.25, 0.1362], ["O", "2a", 0.75, 0.25, 0], ["Br", "2c", 0.25, 0.25, 0.6687]], "relaxed_in": "r²SCAN+rVV10", "starting_structure": "a measured one from the Crystallography Open Database"}, "values": {"magnetic_order": "ferromagnetic", "kind_of_order_is_decided_in_this_method": false, "net_moment_μB_per_formula_unit": 1.0, "magnetisation_T": 0.2, "site_moments_μB": {"Yb": 0.91, "O": 0.07}, "with_spin_orbit": {"sizes_of_spin_moments_μB": {"Yb": 0.83}, "net_spin_moment_μB_per_formula_unit": 0.91}, "without_it_on_the_same_k_points": {"sizes_of_spin_moments_μB": {"Yb": 0.91}, "net_spin_moment_μB_per_formula_unit": 1.0}, "list_of_orders": [{"order": "parallel spins", "energy_meV_per_magnetic_atom": 0}, {"order": "spins opposed in none of the Yb–Yb pairs at 3.49 Å, none at 3.75 Å and all at 6.61 Å", "energy_meV_per_magnetic_atom": 0.0}, {"order": "spins opposed in 1/4 of the Yb–Yb pairs at 3.49 Å, half at 3.75 Å and 1/4 at 6.61 Å", "energy_meV_per_magnetic_atom": 0.0}, {"order": "spins opposed in half of the Yb–Yb pairs at 3.49 Å, all at 3.75 Å and half at 6.61 Å", "energy_meV_per_magnetic_atom": 0.2}, {"order": "spins opposed in all of the Yb–Yb pairs at 3.49 Å, none at 3.75 Å and all at 6.61 Å", "energy_meV_per_magnetic_atom": 3.1}]}, "ground_state": {"method": "r²SCAN+rVV10", "program": "dft", "energy_above_hull_meV_per_atom": 5}, "notes_on_the_results": {"notes": ["By their coarse meshes of k-points, the list's energies can be several meV off.", "The crystal lies 5 meV per atom above another structure of this formula, one built by analogy with a form of YbOCl, in space group R-3m.", "The magnetic order is undecided, since the lowest states are too close to rank with confidence. One of them has opposed spins and no net moment, and the values are for another.", "This is the lowest state found from eight collinear starts. The list's distances and energies, per Yb, are from rougher runs with fewer k-points, on the structure relaxed from parallel spins. With the full k-points, and relaxed only where that promised a gain, the best other state lies within 0.1 meV per Yb of it. In the rougher runs, an opposed order at +0.2 meV per Yb has a gap in r²SCAN+rVV10 that is 0.28 eV wider than parallel spins'. The list leaves out further states, from +0.7 up."]}}